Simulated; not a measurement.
{"property": "core-level binding energies and their shifts (XPS)", "surface": "Ir(111), with a quarter layer of O in fcc hollows (2×2)", "species": "SO2 (sulfur dioxide), adsorbed whole. Its S is bonded to 1 O of the surface; 2 of its O are each bonded to 1 Ir of the surface. Within the slab 2 Ir–O bonds opened.", "structure_from": "r²SCAN+rVV10 in our DFT code relaxed it, after a search with a learned potential. It's the lowest structure found in which the adsorbate stays whole, and its reactions, which may lead lower, weren't searched for. In that functional it lies at -1.88 eV from the clean slab and the free adsorbate.", "slab": "The slab was cut from the bulk crystal, with 4 atomic layers. The lowest 2 are held at the bulk's places. Here its cell has 64 Ir, 6 O and S in all, on 1.02 nm², which makes 0.98 of the added species per nm².", "definition": "A binding energy is the energy that takes one electron out of that atom's core shell, with the other electrons relaxed and the nuclei held, as in the main line of an X-ray photoelectron spectrum (XPS). It counts from the Fermi level. For a shift from a gas, the clean face's work function is added. A shift is this line less the other, so that a positive one is a higher binding energy. Its initial-state part is the change in the depth of the shell's Kohn–Sham level without a hole, and its final-state part is the rest, which is negative where the hole is better screened. Satellites, multiplets and vibrations are left out.", "method": "Plane-wave PAW DFT in VASP 6.6.1, in r²SCAN, RPBE and PBEsol, all on that one structure, with a cutoff of 450 eV, real-space projectors, Gaussian smearing of 0.15 eV, a shifted 3×3 mesh, and the Coulomb kernel cut off across the vacuum. The PAW files are Ir, O and S_GW. Each energy is the difference of two self-consistent total energies, with and without the hole (ΔSCF). The hole is spherical and has no spin, and the rest of the core is frozen. The runs have no spin. The electron goes to the Fermi level. Our own classical correction, for a charge and its mirror image with the calculated dipole, takes out the repulsion of the hole's periodic images. Charges are Bader's, from critic2, and count the hole's own. They're only a rough guide to a shift, since a hole makes its atom's basin swell, and the border between two atoms of one element moves easily. So a species' gain of Bader electrons overstates what the hole draws from the slab, most of all where its atom is bonded to the surface. A bond here is a distance within about 0.4 Å of the sum of two covalent radii.", "scale": "The calculation gives only differences, so each functional is made to match one measured line of each element, which no shift depends on: S 2p3/2 at 170.2 eV in H2S gas (as given by Jolly, 1980); O 1s at 539.9 eV in H2O gas (as given by Ozaki et al., 2016); Ir 4f7/2 at 60.8 eV from the Fermi level in iridium (as given by the X-Ray Data Booklet).", "known_errors": "Our lab check was on faces of metals, clean and with atoms or small molecules. r²SCAN missed 19 measured shifts of the substrate's own top atoms by 0.07 eV on average, or 20% of their mean size (RPBE by 0.06 eV and PBEsol by 0.06 eV), and by 0.1 at most, and had the right sign in 15 of the 15 of 0.2 eV or more. It missed 34 binding energies by 0.20 eV on average, or 0.05% (RPBE by 0.26 eV and PBEsol by 0.27 eV), and by 0.7 at most. In a change of those from one species or surface to another it missed by 0.29 eV, or 23% of the changes' mean size. That met our own marks. On the molecules by which we chose the PAW files, r²SCAN's shifts differed on average from those of all-electron PySCF, whose whole core relaxes, by 0.29 eV for S (6%; 6 molecules; 0.05 eV in the final-state part alone) and 0.03 eV for O (2%; 8 molecules; 0.05 eV in the final-state part alone). No all-electron calculation has tested the frozen core of Ir. In tests on Al, Cu or Ru, a line moved by 0.02 eV on average and 0.07 at most with the holes twice as far apart, at the same coverage (6 holes, in PBEsol); by 0.01 eV on average and 0.02 at most with a finer k-mesh (6 holes, in PBEsol); by 0.04 eV on average and 0.14 at most with a cutoff of 600 eV and exact projectors (6 holes, in r²SCAN). At the top of a tall species the holes' distance moved one by 0.11 eV. No thicker slab of a metal was tested. No shift of a surface species from a free molecule was checked against measurements, and such a one also has the error of the face's vacuum level. The lines are for this coverage, and include the field of the species in the other cells. In three PBEsol tests outside metals, a quarter of the coverage moved a line by 0.14 to 0.37 eV, or 14 to 27% of the species' change to the vacuum level. A line also depends on its structure: bonds 0.02 Å shorter moved one molecule's Hf 4f by 0.22 eV.", "substrate": {"about": "Its own lines are of a hole in a supercell of 64 atoms of the bulk crystal, at the slab's calculated lattice. The scales' crystals have lattices of their own, so even a pure metal's line can differ a little from the one that sets its scale.", "binding_energy_eV": {"Ir 4f7/2": {"r²SCAN": 60.81, "RPBE": 60.81, "PBEsol": 60.81}}, "clean_face's_work_function_eV": {"r²SCAN": 5.71, "RPBE": 5.47, "PBEsol": 5.73}, "work_function_with_the_species_in_r²SCAN_eV": 5.88}, "lines": [{"line": "S 2p3/2", "atom": "S1", "which_is": "S in SO2, bonded to 2 O, and to O of the surface", "atoms_like_it_with_itself": 1, "bond_lengths_ang": {"O": [1.54, 1.54], "surface O": [1.54]}, "height_over_the_clean_face's_outermost_heavy_atom_ang": 1.4, "binding_energy_eV": {"r²SCAN": 165.61, "RPBE": 165.5, "PBEsol": 165.46}, "shifts": [{"from": "free SO2's S bonded to 2 O", "eV": {"r²SCAN": -3.42, "RPBE": -3.47, "PBEsol": -3.33}, "initial-state_part_in_r²SCAN_eV": 0.18, "final-state_part_in_r²SCAN_eV": -3.6}], "in_r²SCAN": {"bader_charge_without_and_with_the_hole_e": [2.56, 1.9], "species'_gain_of_bader_electrons_with_the_hole": 0.97, "correction_for_the_hole's_images_already_included_eV": -0.02}}, {"line": "O 1s", "atom": "O2", "which_is": "O in SO2, bonded to S, and to Ir of the surface", "atoms_like_it_with_itself": 2, "bond_lengths_ang": {"S": [1.54], "surface Ir": [2.08]}, "height_over_the_clean_face's_outermost_heavy_atom_ang": 0.8, "binding_energy_eV": {"r²SCAN": 530.42, "RPBE": 530.47, "PBEsol": 530.62}, "shifts": [{"from": "free SO2's O bonded to S", "eV": {"r²SCAN": -3.74, "RPBE": -3.8, "PBEsol": -3.58}, "initial-state_part_in_r²SCAN_eV": -0.23, "final-state_part_in_r²SCAN_eV": -3.51}], "in_r²SCAN": {"bader_charge_without_and_with_the_hole_e": [-1.17, -0.75], "species'_gain_of_bader_electrons_with_the_hole": 0.59, "correction_for_the_hole's_images_already_included_eV": -0.02}}, {"line": "Ir 4f7/2", "atom": "Ir3", "which_is": "surface Ir bonded to 9 Ir, and to O of the species", "atoms_like_it_with_itself": 2, "bond_lengths_ang": {"Ir": "2.67 to 2.75", "species O": [2.06]}, "height_over_the_clean_face's_outermost_heavy_atom_ang": -1.2, "binding_energy_eV": {"r²SCAN": 60.61, "RPBE": 60.62, "PBEsol": 60.63}, "shifts": [{"from": "the substrate's own line", "eV": {"r²SCAN": -0.19, "RPBE": -0.19, "PBEsol": -0.18}, "initial-state_part_in_r²SCAN_eV": -0.23, "final-state_part_in_r²SCAN_eV": 0.04}], "in_r²SCAN": {"bader_charge_without_and_with_the_hole_e": [0.21, 0.03], "range_of_the_like_atoms'_initial-state_shifts_from_this_one_eV": [0.0, 0.23], "correction_for_the_hole's_images_already_included_eV": 0.0}}, {"line": "O 1s", "atom": "O4", "which_is": "surface O bonded to Ir, and to S of the species", "atoms_like_it_with_itself": 1, "bond_lengths_ang": {"Ir": [2.08], "species S": [1.54]}, "height_over_the_clean_face's_outermost_heavy_atom_ang": 0.8, "binding_energy_eV": {"r²SCAN": 530.41, "RPBE": 530.46, "PBEsol": 530.61}, "in_r²SCAN": {"bader_charge_without_and_with_the_hole_e": [-1.17, -0.74], "correction_for_the_hole's_images_already_included_eV": -0.02}}], "agreement_of_the_functionals": {"shifts_whose_sign_they_agree_on": 3, "shifts_whose_sign_they_disagree_on": 0, "their_mean_span": "0.12 eV, or 5% of the shifts' mean size"}, "clean_face's_top_atoms'_binding_energies_in_r²SCAN_eV": ["O bonded to 3 Ir, 0.0 Å deep: 530.22", "Ir bonded to O and 9 Ir, 1.2 Å deep: 60.71", "Ir bonded to 9 Ir, 1.3 Å deep: 60.08", "Ir bonded to 12 Ir, 3.4 Å deep: 60.88"], "structure": {"about": "In Å, with z along the outward normal. The atoms with lines are numbered, and the rest of the species and the slab's nearest atoms follow.", "cell_ang": [[10.844, 0.0, 0.0], [-5.422, 9.391, 0.0], [0.0, 0.0, 20.0]], "atoms": ["S1 0.00 0.00 0.00", "O2 1.23 -0.71 -0.61", "Ir3 0.01 1.57 -2.68", "O4 -1.22 -0.71 -0.61", "O 0.00 1.41 -0.62", "Ir -1.38 -0.80 -2.68", "Ir 1.39 -0.80 -2.68", "Ir 0.01 0.00 -4.85", "Ir 1.35 2.34 -4.87", "Ir -1.34 2.34 -4.88", "Ir 1.31 3.96 -2.64", "Ir -1.30 3.96 -2.65", "Ir 2.76 1.54 -2.67", "Ir -2.75 1.53 -2.67", "O 2.70 3.14 -1.41", "O -2.69 3.14 -1.42", "Ir -4.04 -0.76 -2.66", "Ir 0.00 -3.18 -2.74", "Ir 4.05 -0.76 -2.65", "Ir -2.68 -3.13 -2.72", "Ir 2.69 -3.12 -2.72"]}, "run_times": ["the ground state of a slab in VASP, in PBEsol and then RPBE and then r²SCAN (71 atoms): 2,394 s on 16 vCPUs (Intel Xeon).", "a core hole of a slab in VASP, in PBEsol and then RPBE and then r²SCAN, 4 runs (71 atoms): 2,011 to 2,985 s each on 16 vCPUs (AMD EPYC, Intel Xeon)."]}